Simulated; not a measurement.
{"formula": "SrZrO3", "space_group": "Pnma", "property": "relaxed structure and ground state", "method": {"name": "PBE", "program": "dft", "in_general": "The crystal is relaxed with density functional theory in a plane-wave PAW code, using PBE, a GGA functional, with spin. DFT starts from a learned potential's guess (PET-MAD or PET-OMat) where that lies near the starting structure, and from the starting structure too where the guess goes far. A few collinear magnetic orders are tried wherever a moment survives, and the relaxation keeps the starting symmetry unless such an order lowers it. All this is at 0 K, for perfectly ordered crystals, without zero-point energy, spin–orbit coupling, a Hubbard U or long-range dispersion forces."}, "values": {"volume_Å3_per_atom": 14.13, "density_g_per_cm3": 5.33, "formation_energy_eV_per_atom": -3.287, "band_gap_eV": 3.73, "least_direct_gap_eV": 3.75, "magnetic_order": "none"}, "structure": {"cell": {"a": 5.877, "b": 8.256, "c": 5.823}, "sites": [["Sr", "4c", 0.0309, 0.25, 0.493], ["Zr", "4a", 0, 0, 0], ["O", "4c", 0.4806, 0.25, 0.5752], ["O", "8d", 0.2149, 0.5397, 0.7147]], "relaxed_in": "PBE", "starting_structure": "a measured one from the Crystallography Open Database", "before_relaxation": {"space_group": "Pnma", "cell": {"a": 5.811, "b": 8.196, "c": 5.791}, "sites": [["Sr", "4c", 0.0242, 0.25, 0.496], ["Zr", "4a", 0, 0, 0], ["O", "4c", 0.488, 0.25, 0.589], ["O", "8d", 0.208, 0.525, 0.7197]]}}, "measured": ["Measured at an unlisted temperature: a = 5.811 Å, b = 8.196 Å and c = 5.791 Å (Cavalcante et al., Solid State Sciences 9, 1020, 2007; COD 1528398). The relaxed volume is 2.4% larger. In the measured cell, the relaxed fractional coordinates put every atom within 0.13 Å of its measured place."], "notes_on_the_results": {"notes": ["Relaxed SrZrO₃: space group Pnma, 20 atoms in the primitive cell, 14.13 Å³ per atom, 5.33 g/cm³", "Neighbours: Sr has 10 O at 2.53 to 3.32 Å [2 more O at 3.47 Å]. Zr has 6 O (4 at 2.11 and 2 at 2.12 Å) [ZrO₆ octahedron]. O1 has 2 Zr at 2.11 Å (155° apart) and 4 Sr (2 at 2.53 to 2.69 and 2 at 3.27 to 3.32 Å). O2 has 2 Zr at 2.11 and 2.12 Å (156° apart) and 3 Sr (1 at 2.56, 1 at 2.81 and 1 at 2.93 Å). The shortest Sr–Zr distance is 3.44 Å.", "Formation energy: −3.287 eV per atom, from fcc Sr (space group Fm-3m), hcp Zr (space group P6_3/mmc) and O₂ molecules.", "Magnetism: no moments survive from a start with parallel spins.", "Band gap (PBE): 3.73 eV, indirect, from a point near k = (0.43, 0.09, 0.5) to Γ. The least direct gap is 3.75 eV, at Γ. Here k is in the reciprocal axes of the conventional cell."]}, "run_times": {"this_calculation": ["PBE single point, 2 runs (20 atoms): 9 s (36 k-points, spin-polarised) and 12 s (150 k-points) on 4 vCPUs (AMD EPYC).", "PBE relaxation (20 atoms, 36 k-points, 6 steps): 11 s on 4 vCPUs (AMD EPYC).", "PBE single point with band energies (20 atoms, 36 k-points, bands at 73 k-points): 10 s on 16 vCPUs (AMD EPYC).", "PBE single point with band energies, 2 runs (20 atoms, 36 k-points): 10 s (bands at 22 k-points) and 11 s (bands at 41 k-points) on 4 vCPUs.", "Together these used 6.2 vCPU-minutes."]}}